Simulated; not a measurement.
{"formula": "CsEuI2Cl", "space_group": "P4/mbm", "property": "electric field gradients and quadrupole couplings", "method": {"name": "r²SCAN+rVV10", "program": "dft", "known_error": "In our tests on 74 crystals, none a known magnet or with a U, 83 quadrupole couplings lay typically 10% from the measured ones, but small ones can be far off, and in four salts with nearly degenerate d orbitals Fe's Mössbauer splittings were mostly 1.6 to 3 times too large."}, "notes": ["The gradients are for atoms at rest. Vzz is the tensor's principal value of largest size. A coupling is the size of eQVzz/h, for the isotope's tabulated quadrupole moment Q (Stone, IAEA, INDC(NDS)-0833, 2021).", "Spin–orbit coupling is left out, which can move the gradients at and beside Eu and I. In our tests it moved some heavy elements' by next to nothing, and Bi's in Bi₂Se₃ by over half.", "We haven't compared a gradient at Eu with measurement, so the known error doesn't cover it.", "The gradients are those of the magnetic state, whose order, uneven filling of the orbitals or slight distortion can give a site a gradient or an asymmetry that the structure's symmetry forbids. Where it makes a site's atoms differ, the largest is given. An NQR line leaves out the hyperfine field of that order, which would split it.", "The remaining notes are on the crystal's structure and ground state.", "r²SCAN can make the volume of a compound of divalent Eu 5% too small.", "r²SCAN puts europium's filled 4f states too high, so the real gap may be much wider than r²SCAN's.", "With spin–orbit coupling a gap in r²SCAN+rVV10 is usually too narrow, so it needn't be nearer the real one than the gap without.", "r²SCAN+rVV10 can choose the wrong magnetic order, or give one to a crystal that really has none."], "caution": "The crystal's structure or ground state is in some doubt; see the notes after the results.", "values": {"sites": {"Cs": {"Vzz_1e21_V_per_m2": 1.98, "asymmetry": 0.46, "isotope": "133Cs", "quadrupole_coupling_size_MHz": 0.164, "highest_NQR_line_MHz": 0.034}, "Eu": {"Vzz_1e21_V_per_m2": -13.2, "asymmetry": 0.0, "isotope": "151Eu", "quadrupole_coupling_size_MHz": 288, "highest_NQR_line_MHz": 86.5}, "I": {"Vzz_1e21_V_per_m2": 7.09, "asymmetry": 0.7, "isotope": "127I", "quadrupole_coupling_size_MHz": 118, "highest_NQR_line_MHz": 32.7}, "Cl": {"Vzz_1e21_V_per_m2": 2.05, "asymmetry": 0.0, "Vzz_axis": "along c (towards a neighbouring Eu)", "isotope": "35Cl", "quadrupole_coupling_size_MHz": 4.04, "highest_NQR_line_MHz": 2.02}}}, "structure": {"cell": {"a": 8.977, "c": 5.534}, "sites": [["Cs", "2c", 0, 0.5, 0.5], ["Eu", "2a", 0, 0, 0], ["I", "4g", 0.235, 0.735, 0], ["Cl", "2b", 0, 0, 0.5]], "relaxed_in": "r²SCAN+rVV10", "starting_structure": "a calculated one, made by putting other elements into a structure from the Materials Project or the Crystallography Open Database and relaxing it with the learned potential PET-OMat"}, "ground_state": {"method": "r²SCAN+rVV10", "program": "dft", "energy_above_hull_meV_per_atom": 71, "magnetic_order": "antiferromagnetic", "kind_of_order_is_decided_in_this_method": false}, "notes_on_the_results": {"notes": ["By Löwdin's projections, Cl's p orbital along the axis of Vzz holds 1.79 electrons, and the two across it 1.86 each on average. These counts move charge from anions to cations, so they compare only between sites with like neighbours, and to about 0.03 electron. In our tests an imbalance of under 0.2 electron followed the gradient poorly.", "The remaining notes are on the crystal's structure and ground state.", "The magnetic order is undecided, since the lowest states are too close to rank with confidence.", "The gap depends on the order: in r²SCAN+rVV10 and on the same k-points, another state, with a net moment of 7.0 μB per formula unit, has a gap that is 0.24 eV narrower."]}, "run_times": {"this_property": ["r²SCAN+rVV10 single point with electric field gradients (10 atoms, 90 k-points, spin-polarised): 53 s on 16 vCPUs (Intel Xeon).", "r²SCAN+rVV10 single point (10 atoms, 90 k-points, spin-polarised): 40 s on 16 vCPUs (Intel Xeon).", "Together these used 25 vCPU-minutes."]}}